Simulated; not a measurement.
{"formula": "SrYScTe4", "space_group": "P2/m", "property": "dielectric response", "method": {"name": "r²SCAN perturbation theory for the field, and r²SCAN+rVV10 finite displacements for the vibrations, at 0 K", "program": "dft", "known_error": "In our tests against measurements, in r²SCAN, electronic permittivities over 5, in transition metals' compounds, were typically 16% too high (12 crystals), and static ones under 20 in those compounds were 13% off (10, mostly measured at room temperature)."}, "notes": ["In our tests on crystals that have gaps under 1.5 eV and no Pb or Bi, the electronic permittivity was up to 40% off.", "The indices and the reflectance, at normal incidence, hold well below the gap and above the vibrations, and the polarisability is by Clausius and Mossotti's relation. A single permittivity is a mean over directions, and the single index and the reflectance follow from the mean electronic permittivity. The principal indices are listed lowest first, and the birefringence is their spread.", "Tensors have x along a and y in the plane of a and b, and a Born tensor is that of the atom at its site's listed position, with a row for each direction of the field. An element's sites are numbered in the structure's order.", "The listed frequencies are harmonic, at Γ and transverse, with each degenerate set given once. Stability away from Γ wasn't calculated.", "The values leave out spin–orbit coupling.", "The remaining notes are on the crystal's structure and ground state.", "Without spin–orbit coupling, a narrow gap in r²SCAN+rVV10 of a compound of Sb, Te, Hg or Tl can be too wide as well as too narrow.", "With spin–orbit coupling a gap in r²SCAN+rVV10 is usually too narrow, so it needn't be nearer the real one than the gap without."], "caution": "Some of these results are doubtful; see the notes after them.", "values": {"static_permittivity": 15.8, "electronic_permittivity": 7.85, "ionic_permittivity": 7.95, "refractive_index": 2.8, "principal_refractive_indices": [2.494, 2.89, 2.994], "birefringence": 0.5, "reflectance_below_the_gap": 0.224, "electronic_polarisability_Å3_per_formula_unit": 39.7, "static_permittivity_tensor": [[19.2, 0, -0.4], [0, 17.5, 0], [-0.4, 0, 10.7]], "electronic_permittivity_tensor": [[8.96, 0, -0.12], [0, 8.35, 0], [-0.12, 0, 6.22]], "born_charges_e": [{"site": "Sr", "mean": 2.89, "tensor": [[2.47, 0, -0.15], [0, 2.24, 0], [-0.14, 0, 3.96]]}, {"site": "Y", "mean": 3.21, "tensor": [[3.97, 0, 0.38], [0, 4.14, 0], [-0.04, 0, 1.52]]}, {"site": "Sc", "mean": 3.87, "tensor": [[4.95, 0, -0.49], [0, 4.5, 0], [-0.13, 0, 2.15]]}, {"site": "Te1", "mean": -2.48, "tensor": [[-3.38, 0, 0.75], [0, -2.37, 0], [0.72, 0, -1.71]]}, {"site": "Te2", "mean": -2.5, "tensor": [[-2.32, 0, -0.62], [0, -3.07, 0], [-0.56, 0, -2.11]]}], "infrared_active_frequencies_cm-1": [53, 59, 77, 108, 122, 128, 134, 143, 155, 155, 215, 226], "permittivity_that_each_adds": [0.04, 0.08, 0.18, 0.08, 0.47, 0.69, 1.01, 2.96, 1.87, 0.18, 0.2, 0.2], "other_optical_frequencies_cm-1": [90, 92, 102, 106, 116, 136], "highest_polar_longitudinal_frequency_cm-1": 242}, "structure": {"cell": {"a": 7.324, "b": 4.351, "c": 7.895, "beta": 107.87}, "sites": [["Sr", "1a", 0, 0, 0], ["Y", "1f", 0, 0.5, 0.5], ["Sc", "1g", 0.5, 0, 0.5], ["Te", "2m", 0.2576, 0, 0.729], ["Te", "2n", 0.2764, 0.5, 0.2731]], "relaxed_in": "r²SCAN+rVV10", "starting_structure": "a calculated one, made by putting other elements into a structure from the Materials Project or the Crystallography Open Database and relaxing it with the learned potential PET-OMat"}, "ground_state": {"method": "r²SCAN+rVV10", "program": "dft", "energy_above_hull_meV_per_atom": 36, "magnetic_order": "none"}, "notes_on_the_results": {"notes": ["The least direct gap is only 0.62 eV in r²SCAN+rVV10, whose gaps are usually too narrow, so the electronic permittivity and the figures that grow with it may be too large. In our tests r²SCAN's ε∞ was 7% above measurement in GaAs, but 29% in Cu₂O, whose band edge has d states.", "Of the 7.95 that the ions add to the mean permittivity, 2.96 comes from the vibration at 143 cm⁻¹ (kinetic energy 49% Y, 26% Te and 22% Sc), 1.87 from that at 155 cm⁻¹ (74% Sc and 22% Te) and 1.01 from that at 134 cm⁻¹ (75% Y and 25% Te). The lowest vibration that adds 0.1 or more is at 77 cm⁻¹ (61% Te, 20% Sr and 12% Y), and adds 0.18. The polar vibrations' mean frequency, weighted by what each adds and taken over inverse squares, is 136 cm⁻¹.", "The lowest optical vibration's kinetic energy is 62% Te, 23% Sr and 12% Y, and the highest one's 68% Sc, 17% Y and 11% Te.", "The structure's symmetry forbids piezoelectricity."]}, "run_times": {"this_property": ["r²SCAN+rVV10 finite-difference Γ-point phonons with their ground state (7 atoms, 168 k-points): 76 s on 16 vCPUs (AMD EPYC).", "r²SCAN DFPT permittivity and Born charges with their ground state (7 atoms, 168 k-points, 360-point k-mesh for the density and further k-points of its own for the field's response): 15 min on 4 vCPUs (AMD EPYC 7R43).", "Together these used 79 vCPU-minutes."]}}